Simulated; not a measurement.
{"formula": "Zr3SnN2", "space_group": "P6_3/mmc", "property": "Mössbauer parameters", "of": {"nucleus": "119Sn"}, "method": {"name": "r²SCAN", "program": "dft", "known_error": "In our tests its isomer shifts missed 27 measured ones by 0.12 mm/s on average, and its splittings were typically a quarter off, and too large for tin(II)."}, "notes": ["The parameters are for atoms at rest. Velocities are for the γ ray of 23.87 keV. The splitting has the sign of eQVzz, for the excited level's tabulated quadrupole moment Q of −132 mb (Stone, IAEA, INDC(NDS)-0833, 2021).", "The isomer shift is against CaSnO₃ or SnO₂, from the density at the nucleus by a straight line that is fitted to the measured shifts of 27 sites. How well it ranks similar crystals hasn't been tested.", "Spin–orbit coupling is left out, which can move the gradients at and beside Sn. In our tests it moved some heavy elements' by next to nothing, and Bi's in Bi₂Se₃ by over half."], "structure": {"cell": {"a": 3.245, "c": 20.311}, "sites": [["Zr", "2a", 0, 0, 0], ["Zr", "4f", "1/3", "2/3", 0.1304], ["Sn", "2b", 0, 0, 0.25], ["N", "4f", "1/3", "2/3", 0.5636]], "relaxed_in": "r²SCAN", "starting_structure": "a calculated one from the Open Quantum Materials Database"}, "values": {"sites": {"Sn": {"isomer_shift_mm_per_s": 2.02, "quadrupole_splitting_mm_per_s": 2.42, "Vzz_1e21_V_per_m2": -29.2, "asymmetry": 0, "Vzz_axis": "along c"}}}, "ground_state": {"method": "r²SCAN", "program": "dft", "energy_above_hull_meV_per_atom": 42, "magnetic_order": "none"}, "notes_on_the_results": {"notes": ["By Löwdin's projections, Sn's valence shell holds 1.40 s and 2.81 p electrons, of which the p orbital along the axis of Vzz holds 1.19 electrons, and the two across it 0.81 each on average. These counts move charge from anions to cations, so they compare only between sites with like neighbours, and to about 0.03 electron. In our tests such counts followed large changes of a gradient, but not always those of about 10%. In a few test crystals an s electron was worth about +3.6 mm/s of shift, and a p electron −0.4."]}, "run_times": {"this_property": ["r²SCAN single point with electric field gradients (12 atoms, 1,600 k-points): 8 s on 16 vCPUs (AMD EPYC).", "r²SCAN single point with electric field gradients (12 atoms, 675 k-points): 13 s on 4 vCPUs (AMD EPYC).", "r²SCAN single point (12 atoms, 675 k-points): 23 s on 4 vCPUs (AMD EPYC).", "Together these used 4.5 vCPU-minutes."]}}